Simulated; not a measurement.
{"formula": "LaRhIrGa2", "space_group": "I-4m2", "property": "optical response and colour of a metal", "method": {"name": "r²SCAN", "program": "dft", "known_error": "In our tests on 21 metals, its reflectance near 633 nm missed the measured one by 4 percentage points in the median, but by 19 to 28 in copper, TiN and AuAl₂, and in an earlier test by 38 in VN."}, "notes": ["The spectrum is that of independent particles, without local fields or spin–orbit coupling. The free electrons' damping isn't calculated, but taken as 0.1 eV. The transitions between bands are smeared by 0.1 eV, and their lifetimes, which would smooth peaks and dips, are left out.", "A reflectance is a flat surface's at normal incidence, and the colour is that of its mirror reflection in daylight. They and ε are means over polarisations. The film is free-standing and has that mean ε, and the sunlight is AM1.5G. The sphere is far smaller than the wavelength, and a value for a range is a mean over photon energy.", "r²SCAN misplaces the f levels of La, so the transitions from or to them are unreliable.", "The lowest plasmon is taken as the first energy at which ε₁ rises through zero with an ε₂ under 2, or under 5 if that zero is sharp. The strongest peak of energy loss can lie far higher."], "structure": {"cell": {"a": 4.311, "c": 10.13}, "sites": [["La", "2a", 0, 0, 0], ["Rh", "2c", 0, 0.5, 0.25], ["Ir", "2d", 0, 0.5, 0.75], ["Ga", "4e", 0, 0, 0.3689]], "relaxed_in": "r²SCAN", "starting_structure": "a calculated one from the Alexandria database"}, "values": {"unscreened_plasma_energy_of_free_electrons_eV": 4.41, "least_unscreened_plasma_energy_over_polarisations_eV": 3.43, "polarisation_of_plasmon_and_onset": "along c", "lowest_plasmon_eV": 6.34, "interband_onset_eV": null, "reflectance_percent": {"450 nm": 49, "550 nm": 53, "633 nm": 54, "650 nm": 54}, "permittivity_at_633_nm": {"ε1": 0.78, "ε2": 22}, "interband_ε2": {"0.5 eV": 31, "0.75 eV": 25, "1 eV": 22, "1.25 eV": 24, "1.5 eV": 24, "2 eV": 22, "3 eV": 11, "5 eV": 8.4}, "colour_CIELAB": {"L*": 78, "a*": 0, "b*": 4, "C*": 4}, "sunlight_absorbed_by_an_opaque_piece_percent": 43, "daylight_through_a_10_nm_film_percent": 24, "width_of_hyperbolic_range_eV": 0.0, "absorption_of_a_small_sphere_in_water_um2_per_um3": {"400 to 700 nm": 18, "700 to 1350 nm": 5.9}, "mean_interband_ε2_from_800_to_2500_nm": 24}, "ground_state": {"method": "r²SCAN", "program": "dft", "energy_above_hull_meV_per_atom": 0, "magnetic_order": "none"}, "notes_on_the_results": {"notes": ["The free electrons' plasma energy is 4.41 eV (3.4 across c and 5.9 along c). The plasmon is given for light polarised along c, where the crystal conducts best. That polarisation's ε₁ first rises through zero at 2.19 eV, but with an ε₂ of 8.2 that is too damped to count as a plasmon. The lowest zero that is sharp, or has little loss, is the plasmon at 6.34 eV. By axis, the lowest plasmons are: none under 8 eV (a zero at 0.58 eV is too damped) across c and 6.34 eV (a zero at 2.19 eV is too damped) along c.", "For light polarised along c, the ε₂ of the transitions between bands is already over 1 at 0.3 eV, the lowest energy that is looked at, so no onset is given. A clear window, in which it stays under 1 just above the plasmon, is looked for only where the plasmon lies under 5 eV.", "At 633 nm, by axis, ε is 2.5 + 28i across c and −2.6 + 9.8i along c. Depending on the polarisation, it reflects 57% across c and 48% along c, a contrast of 9 points.", "Between 0.5 and 5 eV, a small sphere of it in water absorbs with its most prominent peak at 3.56 eV, where its cross-section for each volume is 40 μm² per μm³ and ε is −1.8 + 7.6i for the polarisation that absorbs most. By 5 eV that cross-section has risen further, to 53. The sphere's plasmon needs ε₁ near −3.5 and a small ε₂.", "From 2.19 eV to 4.67 eV, ε₁ is negative for one polarisation and positive for another, and that is the widest of several such stretches. But to count as hyperbolic it has to be larger in size than ε₂ in both, and no such range is 0.05 eV wide. Within that stretch it comes nearest at 3.36 eV, where ε is −3.4 + 9.3i across c and 3.0 + 7.3i along c."]}, "run_times": {"this_property": ["r²SCAN single point with independent-particle optics (5 atoms, 600 k-points, 87 bands, k·p interpolation between the k-points): 59 s on 4 vCPUs (AMD EPYC)."]}}